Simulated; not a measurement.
{"formula": "Sc3SiC", "space_group": "Pm-3m", "property": "relaxed structure and formation energy", "method": {"name": "r²SCAN", "program": "dft", "known_error": "On alloys and other crystals with few anions or none in our tests, it missed measured formation enthalpies by 0.05 eV per atom and volumes by 1.5% on average. Its competing phases and elements may have used one too. Put on one zero, their energies agreed within 0.13 meV per atom in nine of ten, but about one magnetic run in fifty ended in another state."}, "notes": ["A learned potential took the relaxation's first steps, and DFT finished it. No distortion of lower symmetry was looked for, except any that an order of spins or orbitals brings, so the crystal may be unstable against one.", "The hull is built from a list of measured and predicted phases of these elements, in the same method. Most of those were relaxed by a learned potential and then loosely by DFT, which in a few left the potential's cell as it was.", "In our tests the cohesive energies of 22 transition metals missed by 0.4 eV per atom on average, and a compound carries its elements' errors in proportion.", "The states at the Fermi level are averaged over about 0.1 eV.", "The formation energy is relative to hcp Sc (ferromagnetic in r²SCAN, unlike the real metal; the moments lower that metal by about 40 meV per Sc atom), diamond Si and graphite.", "Our list of phases has no other structure of this formula, so none was compared."], "values": {"formation_energy_eV_per_atom": -0.78, "energy_above_hull_meV_per_atom": 0, "cohesive_energy_eV_per_atom": 5.65, "band_gap_eV": 0.0, "states_at_fermi_level_per_eV_per_atom": 0.47, "unenhanced_sommerfeld_coefficient_mJ_per_K2_per_mol_of_atoms": 1.1, "density_g_per_cm3": 3.37, "volume_Å3_per_atom": 17.26, "magnetic_order": "none", "dimensions_of_bonding": 3, "is_polar": false, "nearest_neighbours_Å": {"Sc–C": 2.21, "Sc–Si": 3.12}, "neighbours": {"Sc": "2 C at 2.21 Å (180° apart), 8 Sc at 3.12 Å and 4 Si at 3.12 Å", "Si": "12 Sc at 3.12 Å [cuboctahedron]", "C": "6 Sc at 2.21 Å [CSc₆ octahedron]"}, "lowest_mixture_of_other_formulas": [{"formula": "Sc15Si9C", "space_group": "P6_3mc", "share_of_atoms": 0.556, "formation_energy_eV_per_atom": -0.827, "structure_is_by_analogy": true}, {"formula": "Sc4C3", "space_group": "I-43d", "share_of_atoms": 0.311, "formation_energy_eV_per_atom": -0.641, "structure_is_from": "the Materials Project"}, {"formula": "Sc2C", "space_group": "R-3m", "share_of_atoms": 0.133, "formation_energy_eV_per_atom": -0.579, "structure_is_by_analogy": true}], "energy_above_that_mixture_meV_per_atom": -44}, "structure": {"cell": {"a": 4.419}, "sites": [["Sc", "3c", 0, 0.5, 0.5], ["Si", "1a", 0, 0, 0], ["C", "1b", 0.5, 0.5, 0.5]], "relaxed_in": "r²SCAN", "before_relaxation": {"source": "a calculated one, made by putting other elements into a structure from the Materials Project or the Crystallography Open Database and relaxing it with the learned potential PET-OMat", "space_group": "Pm-3m", "cell": {"a": 4.424}, "sites": [["Sc", "3c", 0, 0.5, 0.5], ["Si", "1a", 0, 0, 0], ["C", "1b", 0.5, 0.5, 0.5]]}}, "notes_on_the_results": {"notes": ["The relaxed crystal is itself among the listed phases, one built by analogy with a form of Sc₃SnC.", "No lower state came from starting with parallel spins."]}, "run_times": {"relaxation_and_ground_state": ["The learned potential PET-MAD, first guess at the structure, which DFT may not use (5 atoms): 13 s on 4 vCPUs (Intel Xeon).", "r²SCAN single point, 5 runs (5 atoms): from 4 s (500 k-points, light settings) to 8 s (500 k-points, spin-polarised, light settings) on 4 vCPUs (AMD EPYC), summing to 30 s.", "r²SCAN relaxation (5 atoms, 500 k-points, 4 steps): 5 s on 4 vCPUs (AMD EPYC).", "r²SCAN single point with band energies (5 atoms, 500 k-points, bands at 118 k-points): 8 s on 4 vCPUs (AMD EPYC).", "Together these used 3.7 vCPU-minutes."]}}